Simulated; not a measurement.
{"formula": "KBSe4", "space_group": "C2/c", "property": "spin–orbit splittings at the band edges", "method": {"name": "r²SCAN with spin–orbit coupling", "program": "dft", "known_error": "In our tests on 11 semiconductors with no atom heavier than tellurium, r²SCAN's split-off energies were typically 5% under the measured ones (in Carrier and Wei, arXiv:cond-mat/0403409), while its gaps are usually too narrow, and its spin splittings have had only one test against measurement (Sakano et al., arXiv:1205.3005)."}, "notes": ["The bands, and so the gap, were made self-consistent with spin–orbit coupling, with no atom moved.", "The crystal has an inversion, which with time reversal keeps every level twofold, so no band's spins are split.", "Coordinates of k are in the reciprocal axes of the conventional cell.", "The remaining notes are on the crystal's structure and ground state.", "The gap in r²SCAN+rVV10 is typically 20 to 30% too narrow, by our tests."], "values": {"r²SCAN_gap_without_the_coupling_eV": 1.47, "r²SCAN_gap_with_the_coupling_eV": 1.47, "valence_top_at": "Γ", "conduction_bottom_at": "zone-boundary point k = (0, 1, 0)", "valence_spin_splitting_meV": 0, "valence_spin_splitting_coefficient_α_eV_Å": 0, "conduction_spin_splitting_meV": 0, "conduction_spin_splitting_coefficient_α_eV_Å": 0}, "structure": {"cell": {"a": 7.373, "b": 14.198, "c": 7.406, "beta": 121.86}, "sites": [["K", "4e", 0, 0.1513, 0.25], ["B", "4e", 0, 0.4632, 0.25], ["Se", "8f", 0.1239, 0.3664, 0.1371], ["Se", "8f", 0.257, 0.4615, 0.9692]], "relaxed_in": "r²SCAN+rVV10", "starting_structure": "a calculated one from the Alexandria database"}, "ground_state": {"method": "r²SCAN+rVV10", "program": "dft", "energy_above_hull_meV_per_atom": 48, "magnetic_order": "none"}, "notes_on_the_results": {"notes": ["Without the coupling, neither edge is a threefold level that lies clear of the other bands, so no split-off energy is given."]}, "run_times": {"this_property": ["r²SCAN single point, 2 runs (12 atoms): 10 s (36 k-points) and 28 s (120 k-points) on 4 vCPUs (Intel Xeon).", "r²SCAN single point with band energies (12 atoms, 36 k-points, bands at 64 k-points): 9 s on 16 vCPUs (Intel Xeon).", "r²SCAN single point with band energies (12 atoms, 36 k-points, bands at 19 k-points): 21 s on 4 vCPUs (Intel Xeon).", "r²SCAN+SOC single point with band energies (12 atoms, 36 k-points, with a search for the band edges over many further k-points): 13 s on 16 vCPUs (Intel Xeon).", "Together these used 9.8 vCPU-minutes."]}}